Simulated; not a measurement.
{"subject": "Diffusion of Cl in place of Ru, with one Ru vacancy, along the coincidence interface of RuAl(110) with Si-terminated 3C-SiC(111)", "series": ["Vacancies, alone or with a guest, diffusing along the coincidence interface of RuAl(110) with Si-terminated 3C-SiC(111), in which the moving element changes", "Diffusion of Cl in place of Ru, with one Ru vacancy, along interfaces of RuAl (CsCl type), in which the liner or cap changes"], "method": "Plane-wave PAW r²SCAN, at a cutoff of 450 eV, with no spin–orbit coupling, zero-point energy, tunnelling or entropy. The periodic cell has 316 sites and one defect, 12.3 Å from its images. Its size is fixed, as are the atoms at its second interface, 12.6 Å away through the RuAl and 10.4 Å on the other side. The perfect crystal's cell has 128 sites, and meshes that are about as dense. The perfect crystal's lowest form was also relaxed in r²SCAN in a cell of 432 sites. That changes its lowest energy by -0.16 eV in r²SCAN, and the segregation energies count from there. PBEsol and RPBE take r²SCAN's change. The perfect crystal's barriers are still the smaller cell's. A learned potential proposed the defect's forms and the hops between them, some of several atoms at once, from 4.5 Å into the RuAl, where heights are negative, to 1.0 Å beyond the interface. The guest wasn't tried on the sites of the SiC or inside that, where it may lie lower. An optimiser of ours then relaxed on r²SCAN's forces the forms that might be lowest, and the forms and saddles of the lowest routes, aiming at 0.03 eV/Å, on 3 k-points and with a Gaussian smearing of 0.25 eV. Those runs had no spin. It passed by those of the host's hops that the potential, corrected by the case's DFT results, put about 0.3 eV or more under their route's top. For some lesser hop it found only a path that stays under the route's top, and no saddle. Hops in which atoms pass from site to site in a ring round the cell, or that take an antisite about half its width from the rest of the defect, were left out. Each relaxed hop was traced from end to end, in steps that move no atom by more than about 1 Å, so a short one may have no points but its ends and its top. No frequencies were calculated. Each energy is a single point on 15 k-points, with a search for lower electronic states, extrapolated from a smearing of 0.15 eV. There the program solves a few k-points and interpolates to the rest, and the search's trials take a coarser mesh. The other methods are such single points on r²SCAN's deciding structures, on 15 k-points, scaled to their own volume of RuAl: PBEsol (390 eV, lengths × 0.9975) and RPBE (390 eV, lengths × 1.0131). Lengths, charges and moments are r²SCAN's. A route is a chain of hops that carries Cl on without end, at least partly along the named direction, and its migration barrier is its highest point over that defect's lowest form. A guest and its vacancy or extra atom travel together, within about half the cell's width, so routes on which they part are left out. Of the host's atoms only Ru was sent from site to site, so forms and routes with antisites weren't sought, though any that turned up count. They could raise or lower the barrier. Each migration barrier counts from the lowest state in its own cell, so where the interface binds the mover it can have a higher one than the crystal and still carry more.", "known_errors": "In random cases without a gap, a second search, twice as hard and on another potential, changed the easiest direction's value by 0.03 eV on average (2% of the mean value), and by over 0.1 eV in 4 of 32, and the other direction's by 0.02 eV on average (1% of the mean value), and by over 0.1 eV in 3 of 32. In tests, mostly of metals' grain boundaries, a new search in a cell of about twice the area changed the easiest direction's value by 0.15 eV on average (8% of the mean value), and by over 0.1 eV in 7 of 12, and the other direction's by 0.13 eV on average (6% of the mean value), and by over 0.1 eV in 3 of 11. One ordered boundary or interface at 0 K isn't a real one, which is more disordered and has many routes. ", "lab_check": "This sort missed its lab check, of activation energies along wires' interfaces. Differences between liners or caps were off by 0.39 eV, or 128% of their measured size. Real liners and caps are often amorphous, and ours are crystals.", "clean_interface": {"method": "r²SCAN", "surface_cells_of_wire_and_partner": [13, 20], "angle_between_their_shortest_lattice_vectors_deg": 16.1, "wire_strain_percent": 0, "partner_principal_strains_percent": [0.8, -1.3], "wire_thickness_A": 12.6, "partner_thickness_A": 10.4, "wire_atoms_in_a_full_layer": 26, "wire_atoms_added_at_the_interface": 0, "wires_outer_layers": [{"atoms": 26, "spacing_from_the_partners_first_layer_A": 2.27}], "pairs_across_the_interface": {"Al-C": {"shortest_A": 3.01}, "Al-Si": {"shortest_A": 2.57, "within_2.78_A": {"pairs_per_nm2": 5.5, "mean_A": 2.66}}, "Ru-C": {"shortest_A": 2.39, "within_2.66_A": {"pairs_per_nm2": 2.4, "mean_A": 2.45}}, "Ru-Si": {"shortest_A": 2.36, "within_3.08_A": {"pairs_per_nm2": 14.7, "mean_A": 2.55}}}, "work_of_separation_J_m2": 3.78, "work_of_parting_one_layer_within_the_wire_J_m2": 4.19, "found_by": "learned potentials' searches over translations and the number of the wire's formula units, with the lowest forms relaxed in r²SCAN. The orientation and termination were chosen, and the interface was kept sharp."}, "doubts": ["Some of these results are doubtful; see the notes after them."], "in_the_perfect_crystal": [{"defect": "Cl in place of Ru, with one Ru vacancy", "searched": {"PET-MAD": {"starts": 20, "forms": 4, "paths": 20}, "r²SCAN": {"forms": 3, "paths": 2, "further_tops_looked_at": 4}}, "forms": [{"form": "A", "Cl": {"neighbours_A": {"Al": [2.37, 2.54, 2.73, 2.73, 2.88, 2.89, 3.05], "Ru": [2.57, 2.59]}, "next_atom_beyond_those_A": 3.19, "Voronoi_volume_A3": 15.6, "from_the_nearest_Ru_site_A": 0.54, "Bader_charge_e": -0.94, "moment_muB": 0.02}, "emptiest_Ru_site_before_it_was_emptied": {"neighbours_A": {"Al": [2.58, 2.58, 2.58, 2.58, 2.58, 2.58, 2.58, 2.58], "Ru": [2.98, 2.98, 2.98, 2.98, 2.98, 2.98]}, "next_atom_beyond_those_A": 4.22, "Voronoi_volume_A3": 13.3}, "nearest_atom_to_that_site_now_A": 2.58, "Cl_to_that_A": 2.86, "over_the_lowest_form_eV": {"r²SCAN": 0.0}}, {"form": "B", "Cl": {"neighbours_A": {"Al": [2.41, 2.47, 2.79, 2.79, 2.83, 2.83], "Ru": [2.56, 2.57, 2.98]}, "next_atom_beyond_those_A": 3.1, "Voronoi_volume_A3": 15.0, "from_the_nearest_Ru_site_A": 0.54, "Bader_charge_e": -0.9}, "emptiest_Ru_site_before_it_was_emptied": {"neighbours_A": {"Al": [2.58, 2.58, 2.58, 2.58, 2.58, 2.58, 2.58, 2.58], "Ru": [2.98, 2.98, 2.98, 2.98, 2.98, 2.98]}, "next_atom_beyond_those_A": 4.22, "Voronoi_volume_A3": 13.3}, "nearest_atom_to_that_site_now_A": 2.5, "Cl_to_that_A": 4.76, "over_the_lowest_form_eV": {"r²SCAN": 0.45}}], "main_hops": [{"hop": 1, "between_forms": ["A", "A"], "atoms_that_move_A": [["Cl", 2.64]], "Cl_at_the_top": {"neighbours_A": {"Al": [2.37, 2.38, 2.38, 2.38]}, "next_atom_beyond_those_A": 3.34, "Voronoi_volume_A3": 18.3, "Bader_charge_e": -1.06}, "top_over_its_two_ends_eV": {"r²SCAN": [0.54, 0.54]}, "top_over_the_lowest_form_eV": {"r²SCAN": 0.54}}, {"hop": 2, "between_forms": ["B", "A"], "atoms_that_move_A": [["Ru", 2.97], ["Cl", 0.98]], "Cl_at_the_top": {"neighbours_A": {"Al": [2.38, 2.51, 2.73, 2.79, 2.84, 2.84], "Ru": [2.51, 2.62, 2.85]}, "next_atom_beyond_those_A": 3.1, "Voronoi_volume_A3": 15.1, "Bader_charge_e": -0.91}, "top_over_its_two_ends_eV": {"r²SCAN": [1.84, 2.29]}, "top_over_the_lowest_form_eV": {"r²SCAN": 2.29}}], "lowest_route_in_any_direction": {"hops_in_a_repeat": 6, "repeat_A": 2.98, "highest_hop": 2, "migration_barrier_eV": {"r²SCAN": 2.29, "PBEsol": 2.36, "RPBE": 2.15}}}], "at_the_interface": [{"defect": "Cl in place of Ru, with one Ru vacancy", "searched": {"PET-MAD": {"starts": 292, "forms": 311, "paths": 629}, "r²SCAN": {"forms": 68, "paths": 45, "further_tops_looked_at": 11}}, "forms": [{"form": "A", "Cl": {"height_A": -0.62, "neighbours_A": {"Si": [2.13], "Al": [2.27]}, "next_atom_beyond_those_A": 2.65, "Voronoi_volume_A3": 18.8, "from_the_nearest_Ru_site_A": 1.19, "Bader_charge_e": -1.03, "moment_muB": -0.0}, "emptiest_Ru_site_before_it_was_emptied": {"height_A": -1.14, "neighbours_A": {"Si": [2.4], "Al": [2.55, 2.58, 2.58, 2.61, 2.63, 2.68], "Ru": [2.76, 3.01, 3.03, 3.04]}, "next_atom_beyond_those_A": 3.11, "Voronoi_volume_A3": 14.1}, "nearest_atom_to_that_site_now_A": 1.83, "Cl_to_that_A": 1.83, "over_the_lowest_form_eV": {"r²SCAN": 0.0}}, {"form": "B", "Cl": {"height_A": -0.62, "neighbours_A": {"Si": [2.13], "Ru": [2.43], "Al": [2.46, 2.58]}, "next_atom_beyond_those_A": 2.87, "Voronoi_volume_A3": 16.6, "from_the_nearest_Ru_site_A": 1.05, "Bader_charge_e": -1.02, "moment_muB": 0.0}, "emptiest_Ru_site_before_it_was_emptied": {"height_A": -3.24, "neighbours_A": {"Al": [2.48, 2.53, 2.54, 2.56, 2.6, 2.6, 2.61, 2.62], "Ru": [2.94, 2.97, 3.0, 3.02, 3.08, 3.21]}, "next_atom_beyond_those_A": 4.16, "Voronoi_volume_A3": 13.2}, "nearest_atom_to_that_site_now_A": 2.52, "Cl_to_that_A": 3.5, "over_the_lowest_form_eV": {"r²SCAN": 1.53}}, {"form": "C", "Cl": {"height_A": -0.64, "neighbours_A": {"Si": [2.16], "Al": [2.35, 2.65], "Ru": [2.43]}, "next_atom_beyond_those_A": 2.9, "Voronoi_volume_A3": 16.9, "from_the_nearest_Ru_site_A": 1.19, "Bader_charge_e": -1.02, "moment_muB": 0.0}, "emptiest_Ru_site_before_it_was_emptied": {"height_A": -3.23, "neighbours_A": {"Al": [2.48, 2.51, 2.56, 2.56, 2.6, 2.61, 2.61, 2.63]}, "next_atom_beyond_those_A": 2.96, "Voronoi_volume_A3": 13.3}, "nearest_atom_to_that_site_now_A": 2.49, "Cl_to_that_A": 3.3, "over_the_lowest_form_eV": {"r²SCAN": 2.05}}, {"form": "D", "Cl": {"height_A": -0.59, "neighbours_A": {"Si": [2.12], "Ru": [2.39], "Al": [2.48, 2.68]}, "next_atom_beyond_those_A": 2.89, "Voronoi_volume_A3": 16.8, "from_the_nearest_Ru_site_A": 1.2, "Bader_charge_e": -0.96, "moment_muB": -0.0}, "emptiest_Ru_site_before_it_was_emptied": {"height_A": -3.24, "neighbours_A": {"Al": [2.48, 2.53, 2.54, 2.56, 2.6, 2.6, 2.61, 2.62], "Ru": [2.94, 2.97, 3.0, 3.02, 3.08, 3.21]}, "next_atom_beyond_those_A": 4.16, "Voronoi_volume_A3": 13.2}, "nearest_atom_to_that_site_now_A": 1.99, "Cl_to_that_A": 3.83, "over_the_lowest_form_eV": {"r²SCAN": 2.23}}, {"form": "E", "Cl": {"height_A": -1.71, "neighbours_A": {"Al": [2.37, 2.41, 2.75, 2.81, 2.83, 2.88], "Ru": [2.49, 2.51]}, "next_atom_beyond_those_A": 3.23, "Voronoi_volume_A3": 15.6, "from_the_nearest_Ru_site_A": 0.88, "Bader_charge_e": -0.95, "moment_muB": 0.0}, "emptiest_Ru_site_before_it_was_emptied": {"height_A": -1.03, "neighbours_A": {"Si": [2.5, 2.67], "Al": [2.53, 2.54, 2.57, 2.59, 2.64, 2.65]}, "next_atom_beyond_those_A": 2.99, "Voronoi_volume_A3": 14.0}, "nearest_atom_to_that_site_now_A": 2.41, "Cl_to_that_A": 4.22, "over_the_lowest_form_eV": {"r²SCAN": 2.66}}], "main_hops": [{"hop": 1, "between_forms": ["B", "E"], "atoms_that_move_A": [["Ru", 2.95], ["Cl", 1.49]], "Cl_at_the_top": {"height_A": -1.68, "neighbours_A": {"Al": [2.32, 2.42, 2.69, 2.82, 2.88, 2.88], "Ru": [2.5]}, "next_atom_beyond_those_A": 2.99, "Voronoi_volume_A3": 16.1, "Bader_charge_e": -1.0, "moment_muB": 0.02}, "top_over_its_two_ends_eV": {"r²SCAN": [2.63, 1.5]}, "top_over_the_lowest_form_eV": {"r²SCAN": 4.17}}, {"hop": 2, "between_forms": ["one that isn't listed", "one that isn't listed"], "atoms_that_move_A": [["Ru", 3.04], ["Ru", 2.96]], "Ru_at_the_top": {"height_A": -4.33, "neighbours_A": {"Al": [2.37, 2.37, 2.38, 2.38]}, "next_atom_beyond_those_A": 3.19, "Voronoi_volume_A3": 17.7, "Bader_charge_e": -1.7, "moment_muB": 0.0}, "top_over_the_lowest_form_eV": {"r²SCAN": 4.58}}, {"hop": 3, "between_forms": ["D", "C"], "atoms_that_move_A": [["Ru", 2.91]], "Ru_at_the_top": {"height_A": -3.46, "neighbours_A": {"Al": [2.3, 2.36, 2.37, 2.37]}, "next_atom_beyond_those_A": 3.13, "Voronoi_volume_A3": 17.6, "Bader_charge_e": -1.78, "moment_muB": 0.33}, "top_over_its_two_ends_eV": {"r²SCAN": [2.39, 2.58]}, "top_over_the_lowest_form_eV": {"r²SCAN": 4.62}}], "lowest_route_along_[001]": {"hops_in_a_repeat": 62, "repeat_A": {"[001]": 23.86, "[1-10]": 4.22}, "highest_hop": 3, "migration_barrier_eV": {"r²SCAN": 4.62, "PBEsol": 4.52, "RPBE": 4.19}}, "lowest_route_along_[1-10]": {"hops_in_a_repeat": 62, "repeat_A": {"[001]": 23.86, "[1-10]": 4.22}, "highest_hop": 3, "migration_barrier_eV": {"r²SCAN": 4.62, "PBEsol": 4.52, "RPBE": 4.19}}}], "result": {"in the perfect crystal": {"migration_barrier_eV": {"r²SCAN": 2.29, "PBEsol": 2.36, "RPBE": 2.15}}, "along [001]": {"migration_barrier_eV": {"r²SCAN": 4.62, "PBEsol": 4.52, "RPBE": 4.19}}, "along [1-10]": {"migration_barrier_eV": {"r²SCAN": 4.62, "PBEsol": 4.52, "RPBE": 4.19}}, "segregation_energy_eV_negative_if_bound": {"r²SCAN": -2.92, "PBEsol": -2.71, "RPBE": -2.72}, "easiest_top_over_the_lowest_state_in_the_perfect_crystal_eV": {"r²SCAN": 1.71, "PBEsol": 1.81, "RPBE": 1.47}, "easiest_direction_less_the_perfect_crystal_eV": {"r²SCAN": 2.34, "PBEsol": 2.16, "RPBE": 2.04}, "agreement": "The methods agree on the sign. In r²SCAN, PBEsol and RPBE the migration barrier is higher along the interface. They span 0.30 eV, or 13% of the largest.", "with_the_segregation_energy_counted": {"about": "That difference plus the segregation energy is the change in the activation energy of the flux that this defect carries, while it's dilute and in equilibrium with the perfect crystal. A strongly bound one soon fills its sites, and then gains less. Another defect may carry more.", "easiest_direction_less_the_perfect_crystal_eV": {"r²SCAN": -0.58, "PBEsol": -0.55, "RPBE": -0.68}, "agreement": "The methods agree on the sign. In r²SCAN, PBEsol and RPBE that flux has a lower activation energy along the interface. They span 0.13 eV, or 19% of the largest."}, "log10_rates": {"about": "The common logarithm of (kT/h) exp(−E/kT), per second, with that migration barrier as E. The prefactor is assumed, and entropies and correlation are left out, so it may be off by a few powers of ten. It's for a defect that is already there.", "at_100_C": {"easiest direction": {"r²SCAN": -49.5, "PBEsol": -48.2, "RPBE": -43.7, "spread": 5.8}, "perfect crystal": {"r²SCAN": -18.0, "PBEsol": -19.0, "RPBE": -16.1, "spread": 2.9}}, "at_400_C": {"easiest direction": {"r²SCAN": -21.4, "PBEsol": -20.7, "RPBE": -18.2, "spread": 3.2}, "perfect crystal": {"r²SCAN": -4.0, "PBEsol": -4.5, "RPBE": -2.9, "spread": 1.6}}}}, "structures": {"of": "Cl in place of Ru, with one Ru vacancy, at the interface, relaxed in r²SCAN", "cell_A": [[-8.9482, 8.4365, 0.0], [-5.9655, -12.6547, 0.0], [-0.5415, -0.1772, 22.9711]], "interface_at_z_A": 11.49, "symbols": "Al Al Al Al Al Al Al Al Al Al Al Al Al Si Si Si Si Si Si Si Si Si Si Si Si Si Si Si Si Si Si Si Si C C C C C C C C C C C C C C C C C C C C Ru Ru Ru Ru Ru Ru Ru Ru Ru Ru Ru Ru Ru Al Al Al Al Al Al Al Al Al Al Al Al Al Al Al Al Al Al Al Al Al Al Al Al Al Al Al Al Al Al Al Al Al Al Al Al Al Al Al Al Al Al Al Al Al Al Al Al Al Al Al Al Al Al Al Al Al Al Al Al Al Al Al Al Al Si Si Si Si Si Si Si Si Si Si Si Si Si Si Si Si Si Si Si Si C C C C C C C C C C C C C C C C C C C C Si Si Si Si Si Si Si Si Si Si Si Si Si Si Si Si Si Si Si Si C C C C C C C C C C C C C C C C C C C C Si Si Si Si Si Si Si Si Si Si Si Si Si Si Si Si Si Si Si Si C C C C C C C C C C C C C C C C C C C C Ru Ru Ru Ru Ru Ru Ru Ru Ru Ru Ru Ru Ru Ru Ru Ru Ru Ru Ru Ru Ru Ru Ru Ru Ru Ru Ru Ru Ru Ru Ru Ru Ru Ru Ru Ru Ru Ru Ru Ru Ru Ru Ru Ru Ru Ru Ru Ru Ru Ru Ru Ru Ru Ru Ru Ru Ru Ru Ru Ru Ru Ru Ru Cl", "lowest_form_A": [[4.0, 2.0, 22.81], [3.91, 6.07, 22.73], [6.94, -2.29, 22.86], [7.03, 1.98, 22.83], [7.07, 6.16, 22.79], [6.97, 10.38, 22.79], [9.92, -2.25, 22.89], [9.95, 1.86, 22.8], [10.06, 6.24, 22.85], [3.98, -2.22, 22.8], [12.89, 1.96, 22.82], [7.03, -6.48, 22.89], [0.99, 1.92, 22.87], [4.41, 6.72, 20.15], [10.4, -2.6, 20.2], [5.14, 9.6, 20.2], [11.1, 0.33, 20.18], [8.13, -0.46, 20.19], [-0.07, -0.06, 20.18], [11.87, 3.26, 20.25], [8.86, 2.47, 20.21], [5.89, 1.64, 20.21], [9.65, -5.54, 20.23], [6.62, -6.36, 20.2], [9.64, 5.47, 20.21], [6.62, 4.6, 20.21], [3.66, 3.75, 20.2], [7.4, -3.44, 20.25], [4.38, -4.24, 20.2], [7.38, 7.55, 20.23], [5.14, -1.35, 20.23], [2.13, -2.16, 20.19], [2.94, 0.76, 20.23], [11.64, -1.34, 20.79], [8.68, -2.14, 20.94], [12.36, 1.54, 20.82], [9.38, 0.8, 20.83], [6.4, -0.06, 20.77], [13.06, 4.59, 20.89], [10.1, 3.76, 20.86], [7.15, 2.91, 20.88], [4.17, 2.05, 20.76], [7.91, -5.15, 20.81], [10.87, 6.75, 20.86], [7.9, 5.81, 20.84], [4.9, 5.03, 20.8], [1.95, 4.15, 20.78], [5.67, -3.04, 20.84], [8.62, 8.82, 20.77], [5.66, 7.93, 20.79], [3.4, -0.95, 20.83], [6.34, 10.91, 20.83], [1.18, 1.15, 20.88], [2.56, -0.13, 22.76], [2.34, 4.07, 22.87], [5.43, -4.34, 22.7], [5.54, -0.12, 22.68], [5.48, 4.14, 22.74], [5.53, 8.17, 22.89], [8.44, -4.4, 22.74], [8.53, -0.26, 22.64], [8.54, 4.11, 22.5], [8.48, 8.36, 22.82], [11.59, -0.19, 22.7], [11.43, 4.07, 22.62], [-0.46, -0.21, 22.61], [4.59, 4.25, 1.91], [4.47, 8.48, 1.95], [7.55, 0.04, 1.82], [7.55, 4.25, 1.86], [7.57, 8.47, 1.98], [1.56, 0.02, 1.89], [10.54, 0.02, 1.83], [10.5, 4.24, 1.85], [4.6, -4.18, 1.9], [4.52, 0.06, 1.9], [13.52, 4.23, 1.88], [7.5, -4.18, 1.86], [10.44, -4.19, 1.98], [4.56, 6.37, 4.01], [13.5, 2.14, 3.99], [7.55, 2.16, 3.97], [7.52, 6.37, 3.98], [7.51, 10.57, 3.98], [1.56, 2.15, 4.02], [10.53, 2.16, 3.99], [10.52, 6.36, 4.0], [4.55, -2.07, 4.0], [4.54, 2.16, 3.98], [7.55, -6.31, 4.03], [7.53, -2.06, 4.0], [10.52, -2.08, 4.03], [4.55, 8.48, 6.12], [13.52, 4.25, 6.12], [7.54, 4.27, 6.07], [7.54, 8.48, 6.07], [1.54, 0.05, 6.07], [10.51, -4.16, 6.12], [10.54, 4.25, 6.06], [4.55, -4.18, 6.05], [4.56, 0.05, 5.99], [4.56, 4.29, 6.1], [7.56, -4.19, 6.1], [7.56, 0.05, 6.02], [10.53, 0.04, 6.1], [13.52, 2.14, 8.32], [7.55, -6.31, 8.23], [7.57, 6.38, 8.24], [7.59, 10.61, 8.28], [1.6, 2.19, 8.27], [10.52, -2.05, 8.28], [10.5, 6.35, 8.13], [4.54, -2.06, 8.05], [4.55, 2.26, 8.2], [4.58, 6.4, 8.31], [7.5, -2.07, 8.26], [7.54, 2.18, 8.12], [10.55, 2.11, 8.22], [13.47, 4.27, 10.25], [7.5, -4.27, 10.2], [7.58, 8.51, 10.2], [1.71, 0.12, 10.16], [10.5, -4.19, 10.28], [10.42, 0.04, 10.14], [4.58, -4.28, 10.1], [4.58, 0.34, 10.02], [4.54, 4.31, 10.23], [4.68, 8.44, 10.22], [7.48, 0.08, 10.11], [7.66, 4.3, 10.18], [10.51, 4.16, 10.27], [9.54, -5.56, 12.59], [6.59, -6.34, 12.61], [10.41, -2.63, 12.61], [7.36, -3.41, 12.67], [4.35, -4.34, 12.65], [11.04, 0.42, 12.64], [8.1, -0.45, 12.64], [5.08, -1.33, 12.94], [2.08, -2.15, 12.6], [11.78, 3.44, 12.7], [8.83, 2.55, 12.56], [5.85, 1.67, 12.61], [2.89, 0.92, 12.62], [-0.11, 0.02, 12.65], [9.54, 5.53, 12.62], [6.56, 4.68, 12.65], [3.58, 3.62, 12.63], [7.28, 7.45, 12.59], [4.51, 6.61, 12.53], [5.07, 9.63, 12.68], [7.84, -5.09, 13.31], [10.83, 6.7, 13.36], [8.64, -2.15, 13.21], [5.61, -3.03, 13.32], [8.56, 8.8, 13.21], [9.32, 0.82, 13.27], [6.36, -0.06, 13.27], [3.32, -0.86, 13.26], [6.32, 10.93, 13.23], [10.06, 3.81, 13.29], [7.1, 2.95, 13.26], [4.17, 2.03, 13.41], [1.15, 1.22, 13.32], [13.07, 4.63, 13.3], [7.83, 5.86, 13.38], [4.82, 4.94, 13.3], [1.86, 4.13, 13.28], [5.58, 7.97, 13.3], [11.63, -1.3, 13.13], [12.29, 1.68, 13.22], [1.88, 4.15, 15.16], [7.85, -5.1, 15.19], [11.61, -1.33, 15.1], [8.63, -2.16, 15.15], [5.62, -3.03, 15.21], [12.3, 1.66, 15.16], [9.34, 0.81, 15.15], [6.37, -0.04, 15.19], [3.34, -0.88, 15.18], [13.07, 4.62, 15.19], [10.07, 3.79, 15.17], [7.1, 2.93, 15.16], [4.14, 2.05, 15.23], [1.14, 1.23, 15.19], [10.84, 6.7, 15.21], [7.85, 5.86, 15.22], [4.86, 4.99, 15.17], [8.59, 8.8, 15.14], [5.6, 7.96, 15.17], [6.34, 10.91, 15.16], [9.11, -3.85, 15.8], [6.13, -4.7, 15.85], [9.87, -0.9, 15.73], [6.89, -1.75, 15.78], [3.87, -2.58, 15.78], [10.58, 2.08, 15.78], [7.62, 1.22, 15.79], [4.63, 0.35, 15.83], [1.62, -0.48, 15.79], [11.34, 5.01, 15.83], [8.35, 4.17, 15.83], [5.39, 3.32, 15.83], [2.39, 2.47, 15.82], [8.36, -6.79, 15.81], [9.1, 7.14, 15.81], [6.1, 6.27, 15.8], [3.13, 5.43, 15.77], [6.86, 9.23, 15.77], [3.86, 8.4, 15.75], [13.56, 2.9, 15.78], [3.14, 5.42, 17.66], [9.12, -3.85, 17.7], [3.87, 8.38, 17.66], [9.87, -0.9, 17.65], [6.89, -1.75, 17.69], [13.57, 2.89, 17.69], [10.59, 2.06, 17.68], [7.62, 1.22, 17.68], [4.64, 0.36, 17.71], [8.36, -6.79, 17.69], [11.35, 5.01, 17.71], [8.36, 4.18, 17.71], [5.39, 3.33, 17.7], [2.4, 2.48, 17.7], [6.13, -4.68, 17.72], [9.11, 7.14, 17.69], [6.12, 6.27, 17.68], [3.88, -2.58, 17.68], [6.86, 9.22, 17.68], [1.64, -0.48, 17.68], [10.36, -2.58, 18.3], [7.4, -3.42, 18.34], [11.09, 0.37, 18.27], [8.14, -0.48, 18.29], [5.14, -1.34, 18.32], [11.84, 3.31, 18.34], [8.87, 2.48, 18.32], [5.9, 1.63, 18.31], [2.89, 0.77, 18.32], [6.63, -6.38, 18.33], [9.62, 5.45, 18.32], [6.63, 4.58, 18.32], [3.66, 3.74, 18.29], [9.62, -5.56, 18.32], [4.39, -4.26, 18.3], [7.38, 7.52, 18.31], [4.38, 6.69, 18.27], [2.13, -2.16, 18.29], [5.13, 9.64, 18.29], [-0.1, -0.05, 18.3], [3.05, 2.17, 1.88], [3.06, 6.33, 1.9], [6.02, -2.04, 1.88], [6.05, 2.14, 1.85], [6.02, 6.4, 1.82], [6.03, 10.55, 1.83], [9.0, -2.08, 1.93], [9.04, 2.14, 1.83], [9.04, 6.35, 1.85], [3.06, -2.08, 1.89], [11.99, 2.16, 1.86], [12.02, 6.32, 1.9], [9.01, -6.32, 1.91], [3.06, 4.27, 4.02], [11.98, 0.04, 4.0], [6.06, 0.06, 3.95], [6.05, 4.27, 3.98], [6.03, 8.47, 4.0], [0.07, 0.02, 3.98], [9.05, 0.05, 3.94], [9.03, 4.26, 3.96], [9.04, 8.47, 3.99], [3.04, 0.04, 3.98], [12.02, 4.25, 3.99], [6.06, -4.19, 3.98], [9.0, -4.19, 4.02], [3.07, 6.39, 6.15], [12.04, 2.14, 6.14], [6.04, 2.18, 6.06], [6.05, 6.39, 6.14], [6.05, 10.57, 6.14], [9.04, -6.29, 6.16], [9.05, 2.15, 6.08], [9.02, 6.36, 6.08], [3.03, -2.05, 6.07], [3.06, 2.19, 6.11], [12.02, 6.34, 6.11], [6.07, -2.06, 6.08], [9.03, -2.07, 6.13], [12.04, 0.05, 8.27], [12.02, 4.2, 8.24], [6.06, 4.31, 8.2], [6.09, 8.52, 8.24], [0.11, -0.01, 8.25], [9.02, -4.12, 8.26], [9.08, 4.25, 8.15], [9.04, 8.51, 8.18], [3.09, 0.07, 8.1], [3.05, 4.34, 8.25], [6.04, -4.17, 8.14], [6.04, 0.07, 8.07], [9.01, 0.0, 8.17], [12.07, 1.93, 10.86], [12.01, 6.34, 10.31], [6.15, 6.32, 10.53], [6.24, 10.8, 10.9], [9.06, -6.31, 10.36], [8.82, -2.07, 10.84], [9.16, 6.34, 10.34], [3.09, 2.2, 10.46], [2.95, 6.46, 10.65], [6.12, 2.18, 10.31], [8.98, 2.15, 10.24], [4.84, -1.75, 10.86]], "top_of_the_easiest_route_A": [[4.0, 2.0, 22.81], [3.91, 6.07, 22.73], [6.94, -2.29, 22.86], [7.03, 1.98, 22.83], [7.07, 6.16, 22.79], [6.97, 10.38, 22.79], [9.92, -2.25, 22.89], [9.95, 1.86, 22.8], [10.06, 6.24, 22.85], [3.98, -2.22, 22.8], [12.89, 1.96, 22.82], [7.03, -6.48, 22.89], [0.99, 1.92, 22.87], [4.41, 6.72, 20.15], [10.4, -2.6, 20.2], [5.14, 9.6, 20.2], [11.1, 0.33, 20.18], [8.13, -0.46, 20.19], [-0.07, -0.06, 20.18], [11.87, 3.26, 20.25], [8.86, 2.47, 20.21], [5.89, 1.64, 20.21], [9.65, -5.54, 20.23], [6.62, -6.36, 20.2], [9.64, 5.47, 20.21], [6.62, 4.6, 20.21], [3.66, 3.75, 20.2], [7.4, -3.44, 20.25], [4.38, -4.24, 20.2], [7.38, 7.55, 20.23], [5.14, -1.35, 20.23], [2.13, -2.16, 20.19], [2.94, 0.76, 20.23], [11.64, -1.34, 20.79], [8.68, -2.14, 20.94], [12.36, 1.54, 20.82], [9.38, 0.8, 20.83], [6.4, -0.06, 20.77], [13.06, 4.59, 20.89], [10.1, 3.76, 20.86], [7.15, 2.91, 20.88], [4.17, 2.05, 20.76], [7.91, -5.15, 20.81], [10.87, 6.75, 20.86], [7.9, 5.81, 20.84], [4.9, 5.03, 20.8], [1.95, 4.15, 20.78], [5.67, -3.04, 20.84], [8.62, 8.82, 20.77], [5.66, 7.93, 20.79], [3.4, -0.95, 20.83], [6.34, 10.91, 20.83], [1.18, 1.15, 20.88], [2.56, -0.13, 22.76], [2.34, 4.07, 22.87], [5.43, -4.34, 22.7], [5.54, -0.12, 22.68], [5.48, 4.14, 22.74], [5.53, 8.17, 22.89], [8.44, -4.4, 22.74], [8.53, -0.26, 22.64], [8.54, 4.11, 22.5], [8.48, 8.36, 22.82], [11.59, -0.19, 22.7], [11.43, 4.07, 22.62], [-0.46, -0.21, 22.61], [4.64, 4.24, 1.86], [4.51, 8.48, 1.94], [7.58, 0.04, 1.83], [7.58, 4.25, 1.85], [7.61, 8.47, 1.99], [1.6, 0.02, 1.91], [10.56, 0.02, 1.83], [10.54, 4.24, 1.84], [4.62, -4.19, 1.91], [4.54, 0.05, 1.91], [13.56, 4.22, 1.89], [7.51, -4.19, 1.82], [10.47, -4.2, 1.95], [4.64, 6.37, 3.99], [13.57, 2.13, 3.99], [7.59, 2.14, 3.96], [7.59, 6.36, 3.97], [7.59, 10.56, 4.02], [1.63, 2.12, 3.99], [10.6, 2.14, 3.97], [10.59, 6.35, 4.01], [4.61, -2.08, 4.02], [4.61, 2.13, 3.99], [7.61, -6.34, 4.04], [7.57, -2.06, 4.0], [10.58, -2.08, 3.97], [4.66, 8.45, 6.09], [13.63, 4.25, 6.12], [7.64, 4.25, 6.02], [7.63, 8.47, 6.1], [1.67, 0.0, 6.13], [10.59, -4.18, 5.73], [10.63, 4.26, 6.06], [4.67, -4.2, 6.08], [4.65, 0.03, 6.08], [4.6, 4.25, 6.08], [7.67, -4.2, 6.09], [7.62, 0.03, 6.02], [10.63, 0.05, 6.05], [13.65, 2.14, 8.33], [7.72, -6.35, 8.21], [7.68, 6.38, 8.26], [7.69, 10.58, 8.32], [1.77, 1.88, 8.27], [10.68, -1.83, 8.11], [10.61, 6.34, 8.1], [4.75, -2.12, 8.21], [4.68, 2.12, 8.24], [4.72, 6.37, 8.17], [7.68, -2.09, 8.19], [7.65, 2.15, 8.09], [10.64, 2.15, 8.16], [13.59, 4.28, 10.25], [7.67, -4.34, 10.21], [7.71, 8.46, 10.22], [1.82, 0.04, 10.25], [11.04, -4.58, 10.35], [10.61, 0.16, 10.05], [4.74, -4.19, 10.17], [4.9, -0.06, 10.2], [4.82, 4.18, 10.14], [4.74, 8.36, 10.23], [7.68, -0.02, 10.16], [7.78, 4.31, 10.18], [10.61, 4.13, 10.25], [9.43, -5.53, 12.58], [6.5, -6.31, 12.6], [10.18, -2.5, 12.97], [7.18, -3.32, 12.64], [4.23, -4.3, 12.7], [10.95, 0.45, 12.7], [7.94, -0.45, 12.67], [5.07, -1.37, 12.6], [2.1, -2.21, 12.58], [11.71, 3.44, 12.72], [8.76, 2.54, 12.55], [5.79, 1.65, 12.59], [2.72, 0.78, 12.75], [-0.19, -0.01, 12.66], [9.48, 5.53, 12.64], [6.5, 4.72, 12.63], [3.5, 3.79, 12.68], [7.19, 7.43, 12.61], [4.23, 6.65, 12.5], [5.02, 9.64, 12.66], [7.74, -5.05, 13.28], [10.76, 6.71, 13.37], [8.45, -2.12, 13.38], [5.47, -3.02, 13.37], [8.45, 8.75, 13.28], [9.22, 0.83, 13.28], [6.23, -0.03, 13.31], [3.3, -0.91, 13.26], [6.29, 10.91, 13.2], [9.99, 3.81, 13.29], [7.02, 2.97, 13.23], [4.03, 2.07, 13.22], [1.03, 1.24, 13.34], [13.0, 4.64, 13.29], [7.78, 5.85, 13.39], [4.76, 5.01, 13.29], [1.76, 4.2, 13.28], [5.46, 7.94, 13.26], [11.48, -1.25, 13.31], [12.24, 1.7, 13.24], [1.81, 4.18, 15.2], [7.77, -5.08, 15.17], [11.52, -1.28, 15.2], [8.5, -2.13, 15.25], [5.53, -3.0, 15.23], [12.26, 1.67, 15.18], [9.27, 0.81, 15.17], [6.28, -0.03, 15.18], [3.31, -0.9, 15.17], [13.02, 4.63, 15.18], [10.02, 3.79, 15.17], [7.04, 2.93, 15.14], [4.05, 2.07, 15.16], [1.06, 1.23, 15.2], [10.78, 6.72, 15.22], [7.79, 5.86, 15.22], [4.8, 5.02, 15.17], [8.51, 8.79, 15.17], [5.53, 7.96, 15.15], [6.31, 10.91, 15.15], [9.04, -3.84, 15.83], [6.07, -4.68, 15.85], [9.78, -0.88, 15.81], [6.77, -1.72, 15.84], [3.79, -2.58, 15.81], [10.53, 2.08, 15.78], [7.54, 1.24, 15.79], [4.55, 0.38, 15.8], [1.58, -0.48, 15.78], [11.29, 5.01, 15.83], [8.3, 4.17, 15.82], [5.31, 3.32, 15.78], [2.33, 2.48, 15.79], [8.29, -6.77, 15.81], [9.04, 7.13, 15.84], [6.05, 6.28, 15.8], [3.07, 5.45, 15.79], [6.79, 9.22, 15.78], [3.82, 8.42, 15.79], [13.53, 2.91, 15.77], [3.1, 5.43, 17.68], [9.08, -3.85, 17.72], [3.85, 8.4, 17.68], [9.82, -0.89, 17.69], [6.83, -1.73, 17.72], [13.55, 2.9, 17.69], [10.56, 2.06, 17.68], [7.58, 1.23, 17.68], [4.59, 0.38, 17.7], [8.32, -6.78, 17.7], [11.32, 5.02, 17.71], [8.33, 4.18, 17.7], [5.35, 3.33, 17.67], [2.37, 2.48, 17.7], [6.1, -4.67, 17.72], [9.08, 7.14, 17.7], [6.09, 6.28, 17.68], [3.83, -2.58, 17.7], [6.82, 9.22, 17.68], [1.61, -0.48, 17.68], [10.33, -2.58, 18.31], [7.36, -3.41, 18.35], [11.07, 0.37, 18.29], [8.1, -0.47, 18.31], [5.09, -1.32, 18.33], [11.82, 3.32, 18.34], [8.84, 2.48, 18.32], [5.86, 1.64, 18.31], [2.86, 0.78, 18.31], [6.6, -6.38, 18.33], [9.59, 5.44, 18.33], [6.6, 4.58, 18.31], [3.62, 3.75, 18.29], [9.6, -5.55, 18.32], [4.36, -4.26, 18.31], [7.34, 7.52, 18.32], [4.36, 6.7, 18.28], [2.09, -2.16, 18.3], [5.1, 9.64, 18.3], [-0.13, -0.04, 18.3], [3.08, 2.16, 1.87], [3.09, 6.33, 1.88], [6.04, -2.05, 1.89], [6.08, 2.13, 1.85], [6.06, 6.41, 1.82], [6.07, 10.54, 1.84], [9.02, -2.08, 1.92], [9.07, 2.14, 1.83], [9.07, 6.35, 1.85], [3.09, -2.08, 1.9], [12.02, 2.16, 1.86], [12.05, 6.32, 1.9], [9.04, -6.33, 1.9], [3.18, 4.24, 3.92], [12.06, 0.02, 3.98], [6.1, 0.04, 3.96], [6.11, 4.26, 3.96], [6.1, 8.46, 4.0], [0.15, 0.01, 4.01], [9.1, 0.04, 3.94], [9.1, 4.25, 3.94], [9.11, 8.46, 4.0], [3.11, 0.02, 4.02], [12.08, 4.24, 3.98], [6.12, -4.2, 3.98], [9.0, -4.2, 3.93], [3.14, 6.33, 6.1], [12.14, 2.14, 6.12], [6.11, 2.16, 6.09], [6.15, 6.34, 6.12], [6.13, 10.56, 6.15], [9.19, -6.28, 6.17], [9.14, 2.16, 6.04], [9.11, 6.36, 6.08], [3.16, -2.08, 6.14], [3.14, 2.16, 6.15], [12.14, 6.35, 6.12], [6.16, -2.1, 6.1], [9.15, -2.1, 6.11], [12.19, 0.09, 8.23], [12.14, 4.19, 8.23], [6.21, 4.25, 8.14], [6.2, 8.51, 8.26], [0.22, -0.04, 8.29], [10.71, -4.19, 8.03], [9.18, 4.25, 8.13], [9.16, 8.48, 8.2], [3.28, -0.02, 8.26], [6.23, -4.22, 8.18], [6.21, 0.01, 8.15], [9.13, 0.06, 8.1], [12.14, 1.89, 10.91], [12.1, 6.29, 10.24], [6.27, 6.3, 10.49], [6.22, 10.76, 10.82], [9.26, -6.24, 10.32], [9.34, 6.34, 10.35], [3.31, -2.13, 10.46], [3.49, 1.91, 10.87], [3.35, 6.12, 10.22], [6.32, -2.18, 10.43], [6.28, 2.13, 10.29], [9.06, 2.13, 10.22], [10.0, -2.15, 10.87]]}, "notes_on_the_results": {"doubts": ["For Cl in place of Ru, with one Ru vacancy, at the interface: its route along [001] passes a form with an atom on another element's site, and such routes weren't sought systematically.", "For Cl in place of Ru, with one Ru vacancy, at the interface: its route along [1-10] passes a form with an atom on another element's site, and such routes weren't sought systematically."]}, "run_times": ["search for forms and paths on the learned potential PET-MAD (315 atoms): 12,851 s on 16 vCPUs (Intel Xeon).", "r²SCAN relaxations of forms, paths and saddles in the DFT code, 28 runs (315 atoms): 18 to 352 s each on one H100.", "force constants on the learned potential PET-MAD, from which DFT's optimiser starts, 24 runs (315 atoms): 99 to 1,483 s each on 8 vCPUs (AMD EPYC, AMD EPYC 9755, Intel Xeon).", "search for forms and paths on the learned potential PET-MAD, 15 runs (127 to 315 atoms): 4 to 7,038 s each on 8 vCPUs (AMD EPYC, AMD EPYC 9755, Intel Xeon).", "r²SCAN single point, with a search for lower electronic states, in the DFT code, 13 runs (127 to 432 atoms): 32 to 194 s each on one H100.", "PBEsol stresses of the perfect crystal, for its lattice, in the DFT code (2 atoms): 5 s on 16 vCPUs (AMD EPYC).", "PBEsol single point, with a search for lower electronic states, in the DFT code, 5 runs (127 to 315 atoms): 20 to 55 s each on one H100.", "RPBE stresses of the perfect crystal, for its lattice, in the DFT code (2 atoms): 5 s on 16 vCPUs (AMD EPYC).", "RPBE single point, with a search for lower electronic states, in the DFT code, 3 runs (315 atoms): 34 to 40 s each on one H100.", "r²SCAN single point, with a search for lower electronic states, in the DFT code, 2 runs (128 to 316 atoms): 28 to 113 s each on one H200.", "PBEsol single point, with a search for lower electronic states, in the DFT code (316 atoms): 36 s on one H200.", "RPBE single point, with a search for lower electronic states, in the DFT code, 2 runs (128 to 316 atoms): 21 to 36 s each on one H200.", "r²SCAN relaxations of forms, paths and saddles in the DFT code, 6 runs (127 atoms): 331 to 1,217 s each on 8 vCPUs (AMD EPYC, Intel Xeon).", "r²SCAN single point, with a search for lower electronic states, in the DFT code, 2 runs (127 atoms): 343 to 579 s each on 16 vCPUs (Intel Xeon).", "PBEsol single point, with a search for lower electronic states, in the DFT code (127 atoms): 131 s on 16 vCPUs (AMD EPYC).", "RPBE single point, with a search for lower electronic states, in the DFT code, 2 runs (127 atoms): 155 to 163 s each on 16 vCPUs (AMD EPYC, Intel Xeon).", "r²SCAN relaxation (127 atoms): 116 s on 8 vCPUs (Intel Xeon).", "r²SCAN relaxation (431 atoms): 17 s on one H100."]}